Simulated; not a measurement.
{"formula": "La2Pt4GeAs3", "space_group": "P-4m2", "property": "electric field gradients and quadrupole couplings", "method": {"name": "r²SCAN", "program": "dft", "known_error": "In our tests on 74 crystals, 83 quadrupole couplings of various elements lay typically 10% from the measured ones, and within 25% four times in five, though small ones can be far off."}, "notes": ["The gradients are for atoms at rest. Vzz is the tensor's principal value of largest size. A coupling is the size of eQVzz/h, for the isotope's tabulated quadrupole moment Q (Stone, IAEA, INDC(NDS)-0833, 2021). A site's number counts its element's sites in the structure's order.", "Spin–orbit coupling is left out, which can move the gradients at and beside Pt. In our tests it moved some heavy elements' by next to nothing, and Bi's in Bi₂Se₃ by over half."], "caution": "Some of these results are doubtful; see the notes after them.", "values": {"sites": {"La": {"Vzz_1e21_V_per_m2": 1.69, "asymmetry": 0.57, "isotope": "139La", "quadrupole_coupling_size_MHz": 8.4, "highest_NQR_line_MHz": 1.74}, "Pt1": {"Vzz_1e21_V_per_m2": null}, "Pt2": {"Vzz_1e21_V_per_m2": null}, "Pt3": {"Vzz_1e21_V_per_m2": null}, "Ge": {"Vzz_1e21_V_per_m2": -7.7, "asymmetry": 0.0, "isotope": "73Ge", "quadrupole_coupling_size_MHz": 36.5, "highest_NQR_line_MHz": 6.08}, "As1": {"Vzz_1e21_V_per_m2": -6.9, "asymmetry": 0.0, "Vzz_axis": "along c", "isotope": "75As", "quadrupole_coupling_size_MHz": 51.9, "highest_NQR_line_MHz": 26.0}, "As2": {"Vzz_1e21_V_per_m2": 2.01, "asymmetry": 0.64, "Vzz_axis": "along c (towards a neighbouring Pt)", "isotope": "75As", "quadrupole_coupling_size_MHz": 15.1, "highest_NQR_line_MHz": 8.07}}}, "structure": {"cell": {"a": 4.438, "c": 9.991}, "sites": [["La", "2g", 0, 0.5, 0.2475], ["Pt", "1a", 0, 0, 0], ["Pt", "1b", 0.5, 0.5, 0], ["Pt", "2g", 0, 0.5, 0.62], ["Ge", "1c", 0.5, 0.5, 0.5], ["As", "1d", 0, 0, 0.5], ["As", "2g", 0, 0.5, 0.8683]], "relaxed_in": "r²SCAN", "starting_structure": "a calculated one from the Alexandria database"}, "ground_state": {"method": "r²SCAN", "program": "dft", "energy_above_hull_meV_per_atom": 64, "magnetic_order": "none"}, "notes_on_the_results": {"notes": ["In 10²¹ V/m², Vzz comes out as −7.0 (asymmetry 0.00) at Pt1, −6.64 (asymmetry 0.00) at Pt2 and +6.0 (asymmetry 0.28) at Pt3. That isn't given as a value, since it's what is left of large parts that cancel, on which our codes have disagreed.", "By Löwdin's projections, As1's p orbital along the axis of Vzz holds 1.25 electrons, and the two across it 1.12 each on average; As2's p orbital along the axis of Vzz holds 1.18 electrons, and the two across it 1.23 each on average. These counts move charge from anions to cations, so they compare only between sites with like neighbours, and to about 0.03 electron. In our tests an imbalance of under 0.2 electron followed the gradient poorly.", "At La and Ge, a coarser mesh of k-points may change the gradient by up to a quarter, or by 0.04 × 10²¹ V/m² where it is small."]}, "run_times": {"this_property": ["r²SCAN single point with electric field gradients, 2 runs (10 atoms): 20 s (968 k-points) and 40 s (2,028 k-points) on 16 vCPUs (AMD EPYC).", "r²SCAN single point (10 atoms, 432 k-points): 45 s on 4 vCPUs (AMD EPYC).", "Together these used 19 vCPU-minutes."]}}